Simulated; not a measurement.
{"formula": "Sc5Nb", "space_group": "Cmmm", "property": "optical response and colour of a metal", "method": {"name": "r²SCAN", "program": "dft", "known_error": "In our tests on 21 metals, its reflectance near 633 nm missed the measured one by 4 percentage points in the median, but by 19 to 28 in copper, TiN and AuAl₂, and in an earlier test by 38 in VN."}, "notes": ["The spectrum is that of independent particles, without local fields or spin–orbit coupling. The free electrons' damping isn't calculated, but taken as 0.1 eV. The transitions between bands are smeared by 0.1 eV, and their lifetimes, which would smooth peaks and dips, are left out.", "A reflectance is a flat surface's at normal incidence, and the colour is that of its mirror reflection in daylight. They and ε are means over polarisations. The film is free-standing and has that mean ε, and the sunlight is AM1.5G. The sphere is far smaller than the wavelength, and a value for a range is a mean over photon energy.", "These are the figures of the magnetic order that is given, and can change much with that order. The plasma energy and colour can be far off if the moments are false.", "The lowest plasmon is taken as the first energy at which ε₁ rises through zero with an ε₂ under 2, or under 5 if that zero is sharp. The strongest peak of energy loss can lie far higher. Over 8 eV ε₁ often grazes zero, so the plasmon can be many eV wide, and another zero could have counted. Its energy hasn't been tested against measurement."], "caution": "The crystal's structure or ground state is in some doubt; see the notes after the results.", "structure": {"cell": {"a": 4.536, "b": 13.554, "c": 4.544}, "sites": [["Sc", "2a", 0, 0, 0], ["Sc", "4i", 0, 0.3418, 0], ["Sc", "4j", 0, 0.1563, 0.5], ["Nb", "2c", 0.5, 0, 0.5]], "relaxed_in": "r²SCAN", "starting_structure": "a calculated one from the Alexandria database"}, "values": {"unscreened_plasma_energy_of_free_electrons_eV": 2.38, "least_unscreened_plasma_energy_over_polarisations_eV": 2.08, "polarisation_of_plasmon_and_onset": "along b", "lowest_plasmon_eV": 14.12, "interband_onset_eV": null, "reflectance_percent": {"450 nm": 48, "550 nm": 53, "633 nm": 55, "650 nm": 56}, "permittivity_at_633_nm": {"ε1": -4.1, "ε2": 15}, "interband_ε2": {"0.5 eV": 73, "0.75 eV": 58, "1 eV": 45, "1.25 eV": 32, "1.5 eV": 25, "2 eV": 15, "3 eV": 11, "5 eV": 4.2}, "plasmonic_quality_−ε1/ε2_at_633_nm": 0.27, "colour_CIELAB": {"L*": 78, "a*": 0, "b*": 4, "C*": 4}, "sunlight_absorbed_by_an_opaque_piece_percent": 41, "daylight_through_a_10_nm_film_percent": 30, "width_of_hyperbolic_range_eV": 0.0, "absorption_of_a_small_sphere_in_water_um2_per_um3": {"400 to 700 nm": 20, "700 to 1350 nm": 5.3}, "mean_interband_ε2_from_800_to_2500_nm": 45}, "ground_state": {"method": "r²SCAN", "program": "dft", "energy_above_hull_meV_per_atom": 118, "magnetic_order": "ferrimagnetic", "kind_of_order_is_decided_in_this_method": false}, "notes_on_the_results": {"notes": ["The free electrons' plasma energy is 2.38 eV (2.5 along a, 2.6 along b and 2.1 along c). The plasmon is given for light polarised along b, where the crystal conducts best. That polarisation's ε₁ first rises through zero at 0.39 eV, but with an ε₂ of 76 that is too damped to count as a plasmon. The lowest zero that is sharp, or has little loss, is the plasmon at 14.12 eV. By axis, the lowest plasmons are: 6.28 eV (a zero at 0.41 eV is too damped) along a, none under 8 eV (a zero at 0.39 eV is too damped) along b and 6.25 eV (a zero at 0.14 eV is too damped) along c.", "Up to 8 eV, the mean ε₂ of the transitions between bands has a local peak of 7.4 at 6.9 eV. For light polarised along b, the ε₂ of the transitions between bands is already over 1 at 0.3 eV, the lowest energy that is looked at, so no onset is given. A clear window, in which it stays under 1 just above the plasmon, is looked for only where the plasmon lies under 5 eV.", "At 633 nm, depending on the polarisation, it reflects 55% along a, 53% along b and 58% along c, a contrast of 5 points.", "The absorption of a small sphere of it in water has no strong, clear peak between 0.5 and 5 eV, but rises to 127 μm² per μm³ by 5 eV. The sphere's plasmon needs ε₁ near −3.5 and a small ε₂.", "From 0.55 eV to 0.81 eV, ε₁ is negative for one polarisation and positive for another, and that is the widest of several such stretches. But to count as hyperbolic it has to be larger in size than ε₂ in both, and no such range is 0.05 eV wide. Within that stretch it comes nearest at 0.73 eV, where ε is 3.9 + 59i along a, 5.1 + 63i along b and −4.6 + 60i along c.", "The remaining notes are on the crystal's structure and ground state.", "The magnetic order is undecided, since the lowest states are too close to rank with confidence. DFT often gives a metal weak moments that the real one lacks, so this one's may not be real."]}, "run_times": {"this_property": ["r²SCAN single point with independent-particle optics (6 atoms, 648 k-points, 324-point k-mesh for the optics, 105 bands, k·p interpolation between the k-points, spin-polarised): 2.3 min on 4 vCPUs (AMD EPYC)."]}}